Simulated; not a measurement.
{"formula": "LaYZn2As2O2", "space_group": "P4mm", "property": "point defect", "of": {"defect": "C on As's site", "site": ["As", "1b", 0.5, 0.5, 0.8042]}, "method": {"name": "HSE06 supercell at one k-point, with the atoms held where r²SCAN left them after a search in PBEsol, and corrected for its size", "program": "VASP 6.6.1, with our DFT code for the band gap and the permittivities, and pydefect 0.10.1 for the correction"}, "notes": ["Charges from +1 to −1 were calculated, in a supercell of 64 atoms whose images lie 11.4 Å apart. There, at one mean-value k-point, away from Γ, VASP relaxed nine defect structures with PBEsol, and then, with r²SCAN, the best at each charge that the defect held. A relaxation stops, often at its first step in the second functional, once it is predicted to gain under 4 meV more in the first or 8 meV in the second, and that gain is counted. One that runs out of steps may have up to 50 meV left. The size correction (after Kumagai and Oba) uses a static permittivity of 19 to 28 by axis. Of two sites it is on the one that is lowest at a charge of −1, by 0.10 eV in PBEsol. Its other charges were started only there, and on another site its levels may differ.", "Only the nearest neighbours are listed, so longer bonds may be left out.", "A shallow level's depth isn't the hybrid's own, since the model takes its mass and permittivity from the study in r²SCAN.", "The remaining notes are on the crystal's structure and ground state.", "The gap in r²SCAN is typically 20 to 30% too narrow, by our tests."], "caution": "Some of these results are doubtful; see the notes after them.", "structure": {"cell": {"a": 4.014, "c": 9.005}, "sites": [["La", "1a", 0, 0, 0], ["Y", "1b", 0.5, 0.5, 0.2555], ["Zn", "2c", 0.5, 0, 0.6294], ["As", "1a", 0, 0, 0.456], ["As", "1b", 0.5, 0.5, 0.8042], ["O", "2c", 0.5, 0, 0.1415]], "relaxed_in": "r²SCAN", "starting_structure": "a calculated one from the Open Quantum Materials Database"}, "values": {"host_band_gap_eV": 1.57, "stable_charges": [0, -1], "transition_levels": [{"charges": "0/-1", "above_valence_band_eV": 0.01, "below_conduction_band_eV": 1.56, "kind": "shallow acceptor"}]}, "ground_state": {"method": "r²SCAN", "program": "our DFT code", "energy_above_hull_meV_per_atom": 10, "magnetic_order": "none"}, "notes_on_the_results": {"notes": ["VASP then ran HSE06 on two of the defect's structures and on the perfect cell, with the atoms held. Those are the states that were stable in r²SCAN or might become so, and the hybrid hasn't tested any other charge. The valence-band top is the perfect cell's highest level, moved by r²SCAN's step from its k-point to the true top, and the gap of 1.6 eV is HSE06's by our DFT code.", "As the Fermi level rises through the gap, the defect's charge goes from 0 to −1. (0/−1) is shallow: no deeper state of its hole was found, and a hydrogen-like model with a calculated band mass of 0.63 free-electron masses binds it by roughly 0.014 eV. No positive state was found to be stable in the gap.", "Counting from the valence-band top, the study from r²SCAN's energies, in the same gap, has (0/−1) shallow, about 0.014 eV from the valence-band top by a hydrogen-like model.", "At a charge of −1, it has 4 Zn at 2.15 Å and 4 La at 3.35 to 3.39 Å, where As had 4 Zn at 2.55 Å and 4 La at 3.34 Å.", "In HSE06 some of the charge is in a band at a charge of 0, so that state is left out.", "These further numbers aren't settled. A state at a charge of 0 isn't counted, since some of the charge is in a band. If it is counted, then by HSE06's own states, at 0 and −1, (0/−1) lies 0.24 eV above the valence-band top. The energy of so spread a hole depends on the cell. At its one k-point, the perfect crystal's highest filled level lies 0.10 eV below the valence-band top, and the hole gains up to 0.11 eV by exchange with itself."], "on_the_method": {"known_error": "Only two deep acceptors' levels were checked, which were 0.06 and 0.13 eV deeper than measured."}}, "run_times": {"this_property": ["Our DFT code, r²SCAN single point (8 atoms, 64 k-points): 22 s on 4 vCPUs (Intel Xeon).", "Our DFT code, HSE06 single point with band energies (8 atoms, 147 k-points, bands at 1 k-point): 1.8 min on 16 vCPUs (Intel Xeon).", "Our DFT code, r²SCAN single point with band energies (8 atoms, 128 k-points, bands at 4 k-points): 14 s on 4 vCPUs (Intel Xeon).", "Our DFT code, r²SCAN DFPT Γ-point phonons, permittivity and Born charges with their ground state (8 atoms, 144 k-points, 486-point k-mesh for the density and further k-points of its own for the field's response): 90 s on 16 vCPUs (Intel Xeon).", "pydefect, finite-size charge corrections, 9 runs: 1 to 3 s each on 4 vCPUs, summing to 13 s.", "Its runs, timed or not, include those on the perfect crystal, and the semilocal search for the defect's structures."]}}